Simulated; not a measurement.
{"guest": "Ga", "face": "Ru(10-15)", "about": "Ga in place of Ru, from the face inwards. That bears on whether it gathers at the face of a growing film of Ru, or is buried in it. The face was cut from the crystal with a = 2.71, c = 4.28 Å. It has narrow (0001) terraces, between steps of both close-packed sorts.", "method": "Plane-wave PAW DFT in VASP 6.6.1, with its usual datasets at 450 eV. rev-vdW-DF2 made the structures, from the proposals of the learned potential PET-MAD. RPBE, BEEF-vdW and r²SCAN+rVV10 are single points on those, with all lengths scaled to each one's own lattice. The face is an ideal one, in a small cell with no other defect, and energies are electronic unless they say otherwise. The slab is Ru78, 9.6 Å thick with its lowest 21 atoms held, in a cell of 1.01 nm² by 23.3 Å. Its k-mesh is 2×3 shifted for structures and 3×4 shifted for energies, which are extrapolated from a Gaussian smearing of 0.2 eV, and have a dipole correction. The slab's runs have no spin, and each state was tested for a magnet from one start in rev-vdW-DF2. Against rev-vdW-DF2's, lengths are +0.9% in RPBE, +0.8% in BEEF-vdW, -0.3% in r²SCAN+rVV10. The guest is counted from GaH3 less 3/2 H2, in the gas, and the atom that it replaces from solid Ru.", "search": "One Ru atom was replaced in each of 4 of its planes. At each site, PET-MAD relaxed 32 starts up to 1.5 Å off the site, and DFT the lowest one or two that stayed within 2.4 Å of it and left the other atoms on theirs. Any structure in which whole planes of the film had slid was set aside, even if lower, since these values are for the unfaulted film. The guest may be lower between the atoms, on top of the face, or where a neighbour has filled the site, none of which is sought here, and nor is any barrier.", "known_errors": ["Our check against measurements, mostly quoted ones, had only lone atoms in pure metals, with no halogen and only two on a lattice site. It added the interstitials' zero-point energies. For the deepest H's energy against the enthalpy of solution in the bulk, in 14 cases (H), rev-vdW-DF2 was off by a mean 0.11 eV (24% of their mean size), and by 21% in the changes between them, which met our mark. The first figure is 42% in RPBE, 52% in BEEF-vdW and 23% in r²SCAN+rVV10. For the face's state against the deepest, beside the enthalpy of segregation, in 15 cases (C, S, Si and H), rev-vdW-DF2 was off by a mean 0.29 eV (23% of their mean size), and by 56% in the changes between them, which missed our mark. The first figure is 25% in RPBE, 25% in BEEF-vdW and 30% in r²SCAN+rVV10. Those on a lattice site were off by 0.70 eV (50%) and 0.75 eV (79%), against measurements that we had marked beforehand as weak.", "In random samples, the differences between a case's states and tops moved by a mean 0.01 eV (1% of their mean size) and at most 0.10 eV, in 174 cases, with two more k-points each way in rev-vdW-DF2. Lone atoms' formation energies then moved by a mean 0.01 eV (1% of their mean size) and at most 0.14 eV, in 171 cases. The Bader charges' grid wasn't tested.", "Our DFT code, a second code with its own datasets, differed on the energies between states and tops by a mean 0.02 eV (1% of their mean size) and at most 0.14 eV, in 122 cases, and in r²SCAN+rVV10 by a mean 0.02 eV (1% of their mean size) and at most 0.15 eV, in 122 cases. It didn't repeat the formation energies.", "On lattice sites, a larger slab moved those differences in rev-vdW-DF2 by a mean 0.11 eV (13% of their mean size) and at most 0.53 eV, in 18 cases, and the formation energies by a mean 0.09 eV (5% of their mean size) and at most 0.59 eV, in 20 cases.", "Between the atoms, a larger slab moved those differences in rev-vdW-DF2 by a mean 0.08 eV (4% of their mean size) and at most 0.37 eV, in 9 cases, and the formation energies by a mean 0.05 eV (4% of their mean size) and at most 0.20 eV, in 9 cases.", "With three times the starts, on the same potential, 1 of 119 states and 1 of 15 tops were new or over 0.05 eV lower."], "sites": [{"site_under_the_outermost_atoms_Å": 0.0, "the_guest_lies": "in the site", "formation_energy_eV": {"rev-vdW-DF2": -3.42, "RPBE": -2.93, "BEEF-vdW": -3.2, "r²SCAN+rVV10": -3.59, "range": "0.66 eV, 20% of their mean size", "signs": "agree"}, "energy_over_that_at_3.9_Å_eV": {"rev-vdW-DF2": -1.86, "RPBE": -1.67, "BEEF-vdW": -1.7, "r²SCAN+rVV10": -1.83, "range": "0.19 eV, 11% of their mean size", "signs": "agree"}, "in_rev-vdW-DF2": {"move_off_the_site_Å": 0.12, "height_over_the_clean_face's_outermost_atoms_Å": 0.12, "nearest_neighbours_Å": {"Ru": [2.67, 2.69, 2.69, 2.72, 2.72, 2.75, 2.75]}, "bader_charge_e": 0.22, "largest_move_of_a_film_atom_Å": 0.07, "it_and_its_neighbours_Å": "Ga 0.00 0.00 0.12; Ru 0.68 0.07 -2.46; Ru -1.69 1.17 -1.61; Ru -1.40 -1.51 -1.61; Ru 2.02 1.60 -0.76; Ru 2.32 -1.13 -0.76; Ru 0.31 -2.73 0.01; Ru -0.29 2.73 0.01"}}, {"site_under_the_outermost_atoms_Å": 0.8, "the_guest_lies": "in the site", "formation_energy_eV": {"rev-vdW-DF2": -2.84, "RPBE": -2.42, "BEEF-vdW": -2.68, "r²SCAN+rVV10": -2.99, "range": "0.57 eV, 21% of their mean size", "signs": "agree"}, "energy_over_that_at_3.9_Å_eV": {"rev-vdW-DF2": -1.27, "RPBE": -1.15, "BEEF-vdW": -1.18, "r²SCAN+rVV10": -1.24, "range": "0.12 eV, 10% of their mean size", "signs": "agree"}, "in_rev-vdW-DF2": {"move_off_the_site_Å": 0.33, "height_over_the_clean_face's_outermost_atoms_Å": -0.49, "nearest_neighbours_Å": {"Ru": [2.66, 2.67, 2.67, 2.67, 2.77, 2.77, 2.79, 2.87, 2.87]}, "bader_charge_e": 0.32, "largest_move_of_a_film_atom_Å": 0.06, "it_and_its_neighbours_Å": "Ga 0.00 0.00 -0.49; Ru -2.39 1.08 -0.04; Ru -2.11 -1.57 -0.04; Ru 2.19 -1.14 -1.49; Ru 1.90 1.59 -1.49; Ru 0.10 -2.76 -0.76; Ru -0.49 2.72 -0.76; Ru 0.55 0.06 -3.23; Ru -1.46 -1.51 -2.45; Ru -1.75 1.17 -2.45"}}, {"site_under_the_outermost_atoms_Å": 2.3, "the_guest_lies": "in the site", "formation_energy_eV": {"rev-vdW-DF2": -1.81, "RPBE": -1.47, "BEEF-vdW": -1.74, "r²SCAN+rVV10": -2.04, "range": "0.57 eV, 32% of their mean size", "signs": "agree"}, "energy_over_that_at_3.9_Å_eV": {"rev-vdW-DF2": -0.24, "RPBE": -0.21, "BEEF-vdW": -0.24, "r²SCAN+rVV10": -0.28, "range": "0.07 eV, 29% of their mean size", "signs": "agree"}, "in_rev-vdW-DF2": {"move_off_the_site_Å": 0.07, "height_over_the_clean_face's_outermost_atoms_Å": -2.36, "nearest_neighbours_Å": {"Ru": [2.57, 2.58, 2.61, 2.61, 2.61, 2.65, 2.72, 2.73, 2.76, 2.76, 2.78, 2.78]}, "bader_charge_e": 0.5, "largest_move_of_a_film_atom_Å": 0.09, "it_and_its_neighbours_Å": "Ga 0.00 0.00 -2.36; Ru 0.15 -1.36 -0.18; Ru -0.15 1.36 -0.18; Ru -1.60 1.20 -4.05; Ru -1.30 -1.52 -4.05; Ru 2.15 0.23 -0.89; Ru 0.76 0.08 -4.90; Ru 2.08 1.60 -3.09; Ru 2.37 -1.13 -3.09; Ru -0.26 2.75 -2.31; Ru 0.33 -2.74 -2.31; Ru -2.05 -1.61 -1.40; Ru -2.35 1.13 -1.39"}}, {"site_under_the_outermost_atoms_Å": 3.9, "the_guest_lies": "in the site", "formation_energy_eV": {"rev-vdW-DF2": -1.56, "RPBE": -1.27, "BEEF-vdW": -1.5, "r²SCAN+rVV10": -1.76, "range": "0.49 eV, 32% of their mean size", "signs": "agree"}, "in_rev-vdW-DF2": {"move_off_the_site_Å": 0.02, "height_over_the_clean_face's_outermost_atoms_Å": -3.86, "nearest_neighbours_Å": {"Ru": [2.66, 2.68, 2.68, 2.7, 2.7, 2.72, 2.72, 2.72, 2.74, 2.74, 2.76, 2.76]}, "bader_charge_e": 0.42, "largest_move_of_a_film_atom_Å": 0.06, "it_and_its_neighbours_Å": "Ga 0.00 0.00 -3.86; Ru 2.20 0.24 -2.39; Ru -1.62 1.18 -5.64; Ru -1.32 -1.50 -5.64; Ru -0.16 1.35 -1.53; Ru 0.13 -1.35 -1.52; Ru 0.72 0.08 -6.48; Ru -2.37 1.10 -3.09; Ru -2.07 -1.59 -3.09; Ru 2.06 1.60 -4.69; Ru 2.36 -1.12 -4.69; Ru 0.29 -2.74 -3.88; Ru -0.30 2.74 -3.88"}}], "run_times": ["rev-vdW-DF2 single points on a crystal at several volumes in VASP (2 atoms): 370 s on 16 vCPUs (AMD EPYC).", "RPBE single points on a crystal at several volumes in VASP (2 atoms): 45 s on 16 vCPUs (AMD EPYC).", "BEEF-vdW single points on a crystal at several volumes in VASP (2 atoms): 384 s on 16 vCPUs (AMD EPYC).", "r²SCAN+rVV10 single points on a crystal at several volumes in VASP (2 atoms): 132 s on 16 vCPUs (AMD EPYC).", "a search with the learned potential PET-MAD, 5 runs (78 atoms): 57 to 81 s each on 16 vCPUs (AMD EPYC).", "rev-vdW-DF2 relaxation of a slab in VASP, with the learned potential PET-MAD choosing the steps, 6 runs (78 atoms): 1,890 to 2,536 s each on 16 vCPUs (AMD EPYC, Intel Xeon).", "rev-vdW-DF2 single point on a slab in VASP, with Bader's charges by critic2, 5 runs (78 atoms): 1,185 to 2,134 s each on 16 vCPUs (AMD EPYC, Intel Xeon).", "RPBE, BEEF-vdW and r²SCAN+rVV10 single points on a slab in VASP, 5 runs (78 atoms): 8,531 to 17,521 s each on 16 vCPUs (AMD EPYC, Intel Xeon).", "rev-vdW-DF2 test for spin in VASP, 5 runs (78 atoms): 2,496 to 5,427 s each on 16 vCPUs (AMD EPYC).", "rev-vdW-DF2 relaxation of a molecule, and its single points in four functionals, in VASP, 2 runs (2 to 4 atoms): 132 to 321 s each on 16 vCPUs (AMD EPYC)."]}